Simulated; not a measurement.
{"formula": "ZrRuIrAl", "space_group": "F-43m", "property": "Mössbauer parameters", "of": {"nucleus": "99Ru"}, "method": {"name": "r²SCAN", "program": "dft", "known_error": "In our tests its isomer shifts missed 11 measured ones by 0.06 mm/s on average, of a range of 1.9."}, "notes": ["The parameters are for atoms at rest. Velocities are for the γ ray of 89.4 keV.", "The isomer shift is against Ru metal, from the density at the nucleus by a straight line that is fitted to the measured shifts of 11 sites. Four of those are complex ions, which we calculated in salts of our own choice.", "The values leave out spin–orbit coupling.", "The remaining notes are on the crystal's structure and ground state.", "In an intermetallic compound, boride, carbide or silicide of a transition metal, the gap in r²SCAN can be too wide as well as too narrow."], "structure": {"cell": {"a": 6.282}, "sites": [["Zr", "4a", 0, 0, 0], ["Ru", "4c", 0.25, 0.25, 0.25], ["Ir", "4d", 0.75, 0.75, 0.75], ["Al", "4b", 0.5, 0.5, 0.5]], "relaxed_in": "r²SCAN", "starting_structure": "a calculated one from the Open Quantum Materials Database"}, "values": {"sites": {"Ru": {"isomer_shift_mm_per_s": -0.43, "quadrupole_coupling_mm_per_s": 0}}}, "ground_state": {"method": "r²SCAN", "program": "dft", "energy_above_hull_meV_per_atom": 0, "magnetic_order": "none"}, "notes_on_the_results": {"notes": ["By Löwdin's projections, Ru's d orbitals hold 7.52 electrons. These counts move charge from anions to cations, so they compare only between sites with like neighbours, and to about 0.03 electron."]}, "run_times": {"this_property": ["r²SCAN single point with electric field gradients (4 atoms, 9×9×9 k-mesh): 6 s on 4 vCPUs (AMD EPYC).", "r²SCAN single point (4 atoms, 9×9×9 k-mesh): 5 s on 4 vCPUs (AMD EPYC).", "Together these used 44 vCPU-seconds."]}}